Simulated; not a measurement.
{"formula": "MnNb4S8", "space_group": "P6_3/mmc", "property": "surface energy and work function", "of": {"face": "(1 0 -1 0)", "termination": "half a plane of Nb, with 2 S at 0.92 Å beneath it as cut"}, "method": {"name": "r²SCAN on a slab", "program": "dft", "known_error": "In our r²SCAN tests on four faces of Fe and Ni, work functions were 0.25 to 1.0 eV too low, and Fe's mean surface energy matched measurement; other magnets' are untested."}, "notes": ["The slab was started in the crystal's magnetic order, and no other was tried at the face.", "The surface stress is rough: in our test on one face of a metal, it went from 0.8 to 1.9 N/m with the mesh and the thickness.", "The moments are sizes, for each element's outermost atoms, however deep those lie. Each is within a sphere whose radius is about 0.4 of its atom's shortest bond, so a change in that bond at the face changes the value by that alone.", "The cut leaves half of one plane on each side, and a face that ends in a whole plane can have very different values.", "The cut breaks 9.5 Nb–Nb (3.36 to 3.49 Å) and 9.5 Nb–S (2.50 Å) bonds per nm², for the two new faces together.", "The slab is bare and stoichiometric. A learned potential (PET-OMat) chose its cut and starting positions, from which r²SCAN relaxed it. A reconstruction may have been missed, and no other thickness was tried.", "The remaining notes are on the crystal's structure and ground state.", "Without a U, r²SCAN can turn an insulating sulfide or selenide with moments into a metal, as r²SCAN did GaV₄S₈ in our tests, though most such metals had no gap in HSE06 either.", "r²SCAN can give a metal moments that are too large, or that the real one lacks, and can choose the wrong order."], "structure": {"cell": {"a": 6.714, "c": 12.489}, "sites": [["Mn", "2a", 0, 0, 0], ["Nb", "2b", 0, 0, 0.25], ["Nb", "6h", 0.5064, 1.0128, 0.25], ["S", "4f", "1/3", "2/3", 0.6224], ["S", "12k", 0.168, 0.336, 0.1262]], "relaxed_in": "r²SCAN", "starting_structure": "a measured one from the Crystallography Open Database", "slab": {"atoms": 52, "thickness_A": 11.6, "surface_cell": {"a": 6.71, "b": 12.49, "gamma": 90.0}}}, "values": {"surface_energy_J_per_m2": 1.18, "work_function_eV": 4.16, "tensile_surface_stress_averaged_over_directions_N_per_m": 1.1, "outer_atoms_move_out_from_slab_middle_A": {"Nb": -0.25}, "moment_within_spheres_of_topmost_atoms_μB": {"Mn": 3.93}, "their_moment_within_spheres_in_the_crystal_μB": {"Mn": 4.08}}, "ground_state": {"method": "r²SCAN", "program": "dft", "energy_above_hull_meV_per_atom": 0, "magnetic_order": "ferromagnetic"}, "run_times": {"this_property": ["The learned potential PET-OMat, first guess at the structure, which DFT may not use (26 atoms): 8 s on 4 vCPUs (AMD EPYC).", "The learned potential PET-OMat, screening and relaxations of candidate slabs, 4 runs: from 69 s (at most 96 atoms, 1 face) to 4.5 min (at most 158 atoms, 9 faces) on 16 vCPUs (AMD EPYC), summing to 8.2 min.", "r²SCAN relaxation in a fixed cell, 4 runs (spin-polarised, cell with vacuum): from 34 s (26 atoms, 36 k-points, 4 steps) to 5.4 min (52 atoms, 18 k-points, 8 steps) on 16 vCPUs (AMD EPYC), summing to 10 min.", "r²SCAN single point, 8 runs (spin-polarised): from 42 s (26 atoms, 81 k-points, cell with vacuum) to 4.8 min (52 atoms, 36 k-points, cell with vacuum) on 16 vCPUs (AMD EPYC), summing to 18 min.", "Together these used 9.8 vCPU-hours.", "These runs were for 4 cuts of its faces together."]}}